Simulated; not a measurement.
{"formula": "MnFeRuGa", "space_group": "Cm", "property": "Mössbauer parameters", "of": {"nucleus": "99Ru"}, "method": {"name": "r²SCAN", "program": "dft", "known_error": "In our tests its isomer shifts missed 11 measured ones by 0.06 mm/s on average, of a range of 1.9."}, "notes": ["The parameters are for atoms at rest. Velocities are for the γ ray of 89.4 keV. The coupling is eQVzz, for the excited level's tabulated quadrupole moment Q of +231 mb (Stone, IAEA, INDC(NDS)-0833, 2021). A site's number counts its element's sites in the structure's order.", "The hyperfine field rests on the calculated magnetic order, leaves out its orbital and dipolar parts, which can be as large, and isn't given as a value. In our tests on two oxides, with parallel spins, it was 0.9 and 2.9 times the measured one.", "The isomer shift is against Ru metal, from the density at the nucleus by a straight line that is fitted to the measured shifts of 11 sites. Four of those are complex ions, which we calculated in salts of our own choice. We haven't compared this nucleus's calculated couplings with measured ones.", "The gradients are those of the magnetic state, whose order, uneven filling of the orbitals or slight distortion can give a site a gradient or an asymmetry that the structure's symmetry forbids.", "The remaining notes are on the crystal's structure and ground state.", "r²SCAN puts the magnetic metals Cr, Fe and Co too low in energy beside many of their compounds, so one that has been made can seem unstable, most of all where that element is among its competing phases.", "r²SCAN can give a metal moments that are too large, or that the real one lacks, and can choose the wrong order."], "values": {"sites": {"Ru1": {"isomer_shift_mm_per_s": -0.29, "quadrupole_coupling_mm_per_s": 0.38, "Vzz_1e21_V_per_m2": 4.92, "asymmetry": 0.08, "Vzz_axis": "at 51° to its shortest bond (to Mn)", "contact_hyperfine_field_T": null}, "Ru2": {"isomer_shift_mm_per_s": -0.26, "quadrupole_coupling_mm_per_s": 0.22, "Vzz_1e21_V_per_m2": 2.78, "asymmetry": 0.59, "Vzz_axis": "at 28° to its shortest bond (to Mn)", "contact_hyperfine_field_T": null}}, "mean_isomer_shift_mm_per_s": -0.27}, "structure": {"cell": {"a": 7.717, "b": 3.99, "c": 7.732, "beta": 117.65}, "sites": [["Mn", "2a", 0, 0, 0], ["Mn", "2a", 0.4949, 0, 0.4996], ["Fe", "2a", 0.1261, 0, 0.3766], ["Fe", "2a", 0.6191, 0, 0.8744], ["Ru", "2a", 0.3747, 0, 0.122], ["Ru", "2a", 0.8689, 0, 0.627], ["Ga", "2a", 0.2415, 0, 0.7477], ["Ga", "2a", 0.7541, 0, 0.2518]], "relaxed_in": "r²SCAN", "starting_structure": "a calculated one from the Open Quantum Materials Database"}, "ground_state": {"method": "r²SCAN", "program": "dft", "energy_above_hull_meV_per_atom": 85, "magnetic_order": "antiferromagnetic"}, "notes_on_the_results": {"notes": ["At Ru1 the calculation gives a contact hyperfine field of size 0.7 T.", "At Ru2 the calculation gives a contact hyperfine field of size 0.6 T.", "By Löwdin's projections, Ru1's d orbitals hold 7.57 electrons, and dxy + dx²−y² − (dxz + dyz)/2 − dz² is +0.06, with z along the axis of Vzz; Ru2's d orbitals hold 7.58 electrons, and dxy + dx²−y² − (dxz + dyz)/2 − dz² is +0.02, with z along the axis of Vzz. These counts move charge from anions to cations, so they compare only between sites with like neighbours, and to about 0.03 electron. A positive imbalance makes Vzz more positive, but uneven p orbitals, which aren't counted, often outweigh it.", "The remaining notes are on the crystal's structure and ground state.", "The crystal's relaxation began in space group F-43m with 4 atoms in the primitive cell, and didn't keep that symmetry."]}, "run_times": {"this_property": ["r²SCAN single point with electric field gradients, 2 runs (16 atoms, spin-polarised): 85 s (432 k-points) and 2.3 min (864 k-points) on 16 vCPUs (AMD EPYC).", "r²SCAN single point (16 atoms, 1,024 k-points, spin-polarised): 4.0 min on 16 vCPUs (AMD EPYC).", "Together these used 2.0 vCPU-hours."]}}